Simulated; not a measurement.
{"formula": "Cu5FeO8", "space_group": "F-43m", "property": "relaxed structure and formation energy", "method": {"name": "r²SCAN+U (U = 2.5 eV on Fe)", "program": "dft", "known_error": "On oxides and halides with a U in our tests, it missed measured formation enthalpies by 0.03 eV per atom and volumes by 1% on average. Its competing phases and elements may have used any of our builds. Put on one zero, their energies agreed within 0.13 meV per atom in nine of ten, but about one magnetic run in fifty ended in another state."}, "notes": ["A learned potential took the relaxation's first steps, and DFT finished it. No distortion of lower symmetry was looked for, except any that an order of spins or orbitals brings, so the crystal may be unstable against one.", "The hull is built from a list of measured and predicted phases of these elements, in the same method. Most of those were relaxed by a learned potential and then loosely by DFT, which in a few left the potential's cell as it was.", "The energies of the metals with a U, and of O₂, F₂ and Cl₂, each have a shift that is fitted to measured formation enthalpies.", "A label such as Cu1 counts that element's sites, in the structure's order.", "The formation energy is relative to fcc Cu, Fe's fitted energy and O₂'s fitted energy.", "Our list of phases has no other structure of this formula, so none was compared.", "r²SCAN+U can choose the wrong magnetic order, or give one to a crystal that really has none."], "caution": "Some of these results are doubtful; see the notes after them.", "structure": {"cell": {"a": 8.253}, "sites": [["Cu", "4a", 0, 0, 0], ["Cu", "16e", 0.626, 0.626, 0.626], ["Fe", "4c", 0.25, 0.25, 0.25], ["O", "16e", 0.3821, 0.3821, 0.3821], ["O", "16e", 0.8648, 0.8648, 0.8648]], "relaxed_in": "r²SCAN+U (U = 2.5 eV on Fe)", "before_relaxation": {"source": "a calculated one from the Alexandria database", "space_group": "F-43m", "cell": {"a": 8.381}, "sites": [["Cu", "4a", 0, 0, 0], ["Cu", "16e", 0.6257, 0.6257, 0.6257], ["Fe", "4c", 0.25, 0.25, 0.25], ["O", "16e", 0.383, 0.383, 0.383], ["O", "16e", 0.8655, 0.8655, 0.8655]]}}, "values": {"formation_energy_eV_per_atom": -0.918, "energy_above_hull_meV_per_atom": 11, "band_gap_eV": 0.09, "gap_is_direct": false, "least_direct_gap_eV": 0.35, "density_g_per_cm3": 5.93, "volume_Å3_per_atom": 10.04, "magnetic_order": "ferrimagnetic", "kind_of_order_is_decided_in_this_method": true, "net_moment_μB_per_formula_unit": 3.0, "dimensions_of_bonding": 3, "is_polar": false, "nearest_neighbours_Å": {"Fe–O": 1.89, "Cu–O": 1.93}, "neighbours": {"Cu1": "4 O at 1.93 Å [CuO₄ tetrahedron]", "Cu2": "6 O (3 at 1.97 and 3 at 2.02 Å) [CuO₆ octahedron, angles 86 to 94°]", "Fe": "4 O at 1.89 Å [FeO₄ tetrahedron]", "O1": "1 Fe at 1.89 Å and 3 Cu at 2.02 Å", "O2": "4 Cu (1 at 1.93 and 3 at 1.97 Å)"}, "shortest_distances_of_other_pairs_Å": {"Cu–Cu": 2.9, "Cu–Fe": 3.42}, "lowest_mixture_of_other_formulas": [{"formula": "Cu3O4", "space_group": "P2_1/c", "share_of_atoms": 0.75, "formation_energy_eV_per_atom": -0.753, "structure_is_by_analogy": true}, {"formula": "Fe2O3", "space_group": "R-3c", "share_of_atoms": 0.179, "formation_energy_eV_per_atom": -1.703, "structure_is_from": "the Materials Project"}, {"formula": "CuO", "space_group": "C2/c", "share_of_atoms": 0.071, "formation_energy_eV_per_atom": -0.845, "structure_is_from": "the Materials Project"}], "energy_above_that_mixture_meV_per_atom": 11}, "notes_on_the_results": {"notes": ["Through its 4 O, Cu1 shares corners with 12 Cu (Cu–O–Cu 122°). Through its 6 O, Cu2 shares edges with 6 Cu, and corners with 3 Cu (Cu–O–Cu 122°) and 3 Fe. Through its 4 O, Fe shares corners with 12 Cu.", "The relaxed crystal is itself among the listed phases, one from Alexandria.", "The Fe ions lie on a symmetry axis and, by a rough count from the net moment, may have their d level partly filled, and no run started from a Jahn–Teller distortion that alternates from ion to ion. So r²SCAN+U could have missed a gap that needs such a distortion, or an order of the orbitals or charges.", "Occupations of the d shells' natural orbitals, out of 1 for each spin, with U = 2.5 eV on Fe: Fe, majority 0.99 × 2, 0.98 × 3 and minority 0.21 × 3, 0.13 × 2.", "The electrons with a U may settle in several states, and this is the lowest that a search found in this cell.", "The band gap is indirect, from Γ to a point near k = (0.89, 0, 0). Both edges of the gap belong to the minority spin. The least direct gap within one spin lies at a point near k = (0.85, 0, 0). Here k is in the reciprocal axes of the conventional cell.", "The crystal has moments on Cu, which has no U, and in our tests on such compounds so narrow a gap in r²SCAN+U was typically a seventh of HSE06's."]}, "run_times": {"relaxation_and_ground_state": ["The learned potential PET-OMat, first guess at the structure, which DFT may not use (14 atoms): 12 s on 4 vCPUs (Intel Xeon).", "r²SCAN+U single point, 13 runs: from 4 s (14 atoms, 5×5×5 k-mesh, light settings) to 32 s (14 atoms, 9×9×9 k-mesh, spin-polarised) on 4 vCPUs (Intel Xeon), summing to 3.8 min.", "r²SCAN+U search for the lowest filling of the orbitals, 2 runs (14 atoms, 16 k-points, spin-polarised, light settings): 5 to 10 s each on 4 vCPUs (Intel Xeon 6975P-C).", "r²SCAN+U relaxation, 2 runs (14 atoms, 5×5×5 k-mesh, spin-polarised, 5 steps): 14 to 41 s each on 4 vCPUs (Intel Xeon).", "r²SCAN+U single point, 2 runs (spin-polarised, light settings): 12 s (14 atoms, 5×5×5 k-mesh) and 28 s (28 atoms, 64 k-points) on 4 vCPUs.", "r²SCAN+U single point, 2 runs (28 atoms, 64 k-points, spin-polarised, light settings): 12 to 14 s each on 16 vCPUs (AMD EPYC).", "r²SCAN+U single point with band energies, 3 runs (14 atoms, 9×9×9 k-mesh, spin-polarised): from 37 s (bands at 17 k-points) to 60 s (bands at 71 k-points) on 4 vCPUs (Intel Xeon), summing to 2.4 min.", "Together these used 40 vCPU-minutes."]}}